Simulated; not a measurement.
{"formula": "YbFe4P12", "space_group": "Im-3", "property": "Bader charges", "method": {"name": "r²SCAN, with Bader's analysis of the density", "program": "our DFT code", "known_error": "In our tests on over 100 crystals, our DFT code's and VASP's mean charges of an element differed by 0.01 e in the median, and by about 0.3 e at most, in perchlorates, where our DFT code's match a calculation with all the electrons."}, "notes": ["A Bader charge is not an oxidation state: in a salt it's usually smaller, and in an alloy it also counts how the atoms share the space.", "Our own script averages the atoms' charges, and gives any maximum of the density on a bond between two like atoms of a non-metal or metalloid to those atoms.", "Electrons between the atoms, as in an electride, count as an atom's unless the density has a maximum there.", "The values leave out spin–orbit coupling.", "The remaining notes are on the crystal's structure and ground state.", "r²SCAN binds trivalent Yb too weakly, by about 0.6 eV for each Yb atom beyond its usual error, and divalent YbCl₂ by 0.4, in our tests against measurement. It also puts Yb's filled 4f levels too high, which narrows the gap of a compound of divalent Yb or closes it. r²SCAN puts the magnetic metals Cr, Fe and Co too low in energy beside many of their compounds, so one that has been made can seem unstable, most of all where that element is among its competing phases."], "caution": "The crystal's structure or ground state is in some doubt; see the notes after the results.", "values": {"mean_charges_e": {"Yb": 1.58, "Fe": 0.3, "P": -0.23}, "mean_basin_volumes_Å3": {"Yb": 13.9, "Fe": 10.0, "P": 15.0}}, "structure": {"cell": {"a": 7.761}, "sites": [["Yb", "2a", 0, 0, 0], ["Fe", "8c", 0.25, 0.25, 0.25], ["P", "24g", 0, 0.149, 0.3518]], "relaxed_in": "r²SCAN", "starting_structure": "a calculated one from the Materials Project"}, "ground_state": {"method": "r²SCAN", "program": "our DFT code", "energy_above_hull_meV_per_atom": 3, "magnetic_order": "ferromagnetic"}, "notes_on_the_results": {"notes": ["The remaining notes are on the crystal's structure and ground state.", "DFT often gives a metal weak moments that the real one lacks, so this one's may not be real."]}, "run_times": {"this_property": ["Our DFT code, r²SCAN single point with Bader charges (17 atoms, 8×8×8 k-mesh, spin-polarised): 57 s on 16 vCPUs (AMD EPYC)."]}}